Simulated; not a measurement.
{"formula": "Mg3PtAg", "space_group": "Cmcm", "property": "relaxed structure and formation energy", "method": {"name": "r²SCAN", "program": "our DFT code", "known_error": "On alloys and other crystals with few anions or none in our tests, it missed measured formation enthalpies by 0.05 eV per atom and volumes by 1.5% on average. Its competing phases and elements may have used any of our builds. Put on one zero, their energies agreed within 0.13 meV per atom in nine of ten, but about one magnetic run in fifty ended in another state."}, "notes": ["A learned potential took the relaxation's first steps, and DFT finished it. No distortion of lower symmetry was looked for, except any that an order of spins or orbitals brings, so the crystal may be unstable against one.", "The values with spin–orbit coupling rest on a further run, with no atom moved. All the others leave it out. In our tests on six compounds, our DFT code and VASP differed by 0.01 eV per atom on average in the coupling's effect on the formation energy.", "The hull is built from a list of measured and predicted phases of these elements, in the same method. Most of those were relaxed by a learned potential and then loosely by DFT, which in a few left the potential's cell as it was.", "In our tests the cohesive energies of 22 transition metals missed by 0.4 eV per atom on average, and a compound carries its elements' errors in proportion.", "The states at the Fermi level are averaged over about 0.1 eV.", "A label such as Mg1 counts that element's sites, in the structure's order.", "The formation energy is relative to hcp Mg, fcc Pt and fcc Ag.", "Our list of phases has no other structure of this formula, so none was compared."], "values": {"formation_energy_eV_per_atom": -0.481, "energy_above_hull_meV_per_atom": 47, "cohesive_energy_eV_per_atom": 3.22, "band_gap_eV": 0.0, "states_at_fermi_level_per_eV_per_atom": 0.31, "unenhanced_sommerfeld_coefficient_mJ_per_K2_per_mol_of_atoms": 0.73, "density_g_per_cm3": 7.11, "volume_Å3_per_atom": 17.56, "magnetic_order": "none", "formation_energy_with_spin_orbit_eV_per_atom": -0.464, "band_gap_with_spin_orbit_eV": 0.0, "states_at_fermi_level_with_spin_orbit_per_eV_per_atom": 0.32, "dimensions_of_bonding": 3, "is_polar": false, "nearest_neighbours_Å": {"Mg–Pt": 2.72, "Mg–Ag": 2.75}, "neighbours": {"Mg1": "2 Pt at 2.74 Å, 2 Ag at 2.79 Å and 9 Mg (3 at 3.05, 2 at 3.09 and 4 at 3.29 Å)", "Mg2": "4 Ag (2 at 2.78 and 2 at 2.79 Å), 4 Pt (2 at 2.82 and 2 at 2.84 Å) and 6 Mg (1 at 3.03, 1 at 3.05 and 4 at 3.29 Å)", "Mg3": "2 Pt at 2.72 Å, 2 Ag at 2.75 Å and 9 Mg at 3.03 to 3.29 Å", "Pt": "8 Mg at 2.72 to 2.84 Å and 1 Ag at 3.15 Å", "Ag": "8 Mg (2 at 2.75, 2 at 2.78 and 4 at 2.79 Å) and 1 Pt at 3.15 Å"}, "lowest_mixture_of_other_formulas": [{"formula": "Mg2Pt", "space_group": "I4/mcm", "share_of_atoms": 0.6, "formation_energy_eV_per_atom": -0.739, "structure_is_from": "the Materials Project"}, {"formula": "MgAg", "space_group": "Pm-3m", "share_of_atoms": 0.4, "formation_energy_eV_per_atom": -0.211, "structure_is_from": "the Materials Project"}], "energy_above_that_mixture_meV_per_atom": 47}, "structure": {"cell": {"a": 4.657, "b": 16.226, "c": 4.648}, "sites": [["Mg", "4c", 0, 0.061, 0.25], ["Mg", "4c", 0, 0.2491, 0.25], ["Mg", "4c", 0, 0.4356, 0.25], ["Pt", "4c", 0, 0.8494, 0.25], ["Ag", "4c", 0, 0.6555, 0.25]], "relaxed_in": "r²SCAN", "before_relaxation": {"source": "a calculated one from the Alexandria database", "space_group": "Cmcm", "cell": {"a": 4.625, "b": 16.911, "c": 4.627}, "sites": [["Mg", "4c", 0, 0.0628, 0.25], ["Mg", "4c", 0, 0.2496, 0.25], ["Mg", "4c", 0, 0.4352, 0.25], ["Pt", "4c", 0, 0.8478, 0.25], ["Ag", "4c", 0, 0.6558, 0.25]]}}, "notes_on_the_results": {"notes": ["No lower state came from starting with parallel or opposed spins."]}, "run_times": {"relaxation_and_ground_state": ["The learned potential PET-MAD, first guess at the structure, which DFT may not use (10 atoms): 11 s on 4 vCPUs (AMD EPYC).", "Our DFT code, r²SCAN single point, 9 runs (10 atoms): from 10 s (224 k-points, light settings) to 29 s (224 k-points, spin-polarised, light settings) on 4 vCPUs (AMD EPYC), summing to 2.6 min.", "Our DFT code, r²SCAN single point, 4 runs (20 atoms, spin-polarised, light settings): from 14 s (112 k-points) to 31 s (144 k-points) on 16 vCPUs (AMD EPYC), summing to 85 s.", "Our DFT code, r²SCAN relaxation, 2 runs (10 atoms): 12 s (224 k-points, 5 steps) and 17 s (512 k-points, 6 steps) on 16 vCPUs (AMD EPYC).", "Our DFT code, r²SCAN single point with band energies (10 atoms, 280 k-points, bands at 220 k-points): 13 s on 16 vCPUs (AMD EPYC).", "Our DFT code, r²SCAN single point with density of states (10 atoms, 100 k-points, 800-point k-mesh for the density of states): 10 s on 16 vCPUs (AMD EPYC).", "Our DFT code, r²SCAN+SOC single point with density of states (10 atoms, 100 k-points, 800-point k-mesh for the density of states): 25 s on 16 vCPUs (AMD EPYC).", "Together these used 54 vCPU-minutes."]}}